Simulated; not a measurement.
{"formula": "K3CdH5", "space_group": "I4/mcm", "property": "Bader charges", "method": {"name": "r²SCAN, with Bader's analysis of the density", "program": "our DFT code", "known_error": "In our tests on over 100 crystals, our DFT code's and VASP's mean charges of an element differed by 0.01 e in the median, and by about 0.3 e at most, in perchlorates, where our DFT code's match a calculation with all the electrons."}, "notes": ["Sites are numbered by element in the order of the structure's list, and are given only where an element's atoms differ by 0.05 e or more.", "A Bader charge is not an oxidation state: in a salt it's usually smaller, and in an alloy it also counts how the atoms share the space.", "Our own script averages the atoms' charges, and gives any maximum of the density on a bond between two like atoms of a non-metal or metalloid to those atoms.", "The remaining notes are on the crystal's structure and ground state.", "The gap in r²SCAN is typically 20 to 30% too narrow, by our tests."], "values": {"mean_charges_e": {"K": 0.81, "Cd": 0.48, "H": -0.58}, "charges_of_unlike_sites_e": {"H1": -0.78, "H2": -0.53}, "mean_basin_volumes_Å3": {"K": 22.6, "Cd": 25.0, "H": 15.1}}, "structure": {"cell": {"a": 7.592, "c": 11.686}, "sites": [["K", "4a", 0, 0, 0.25], ["K", "8h", 0.1798, 0.6798, 0], ["Cd", "4b", 0, 0.5, 0.25], ["H", "4c", 0, 0, 0], ["H", "16l", 0.1345, 0.6345, 0.3449]], "relaxed_in": "r²SCAN", "starting_structure": "a calculated one from the Alexandria database"}, "ground_state": {"method": "r²SCAN", "program": "our DFT code", "energy_above_hull_meV_per_atom": 0, "magnetic_order": "none"}, "run_times": {"this_property": ["Our DFT code, r²SCAN single point with Bader charges (18 atoms, 5×5×5 k-mesh): 21 s on 4 vCPUs (Intel Xeon)."]}}